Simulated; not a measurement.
{"formula": "Pt5Ag4", "space_group": "I4/mmm", "property": "orbital make-up of the electronic states", "method": {"name": "r²SCAN, with Löwdin's projections of the states", "program": "our DFT code", "known_error": "In our tests on 61 crystals, our DFT code and VASP agreed within 0.05 eV on a centre and 1 point on a share nine times in ten, but another choice of orbitals often changes a share by 10 to 60% of itself, and typically moves a centre by 0.1 eV, or by 0.3 for an early metal's d and 0.7 for a metal's p."}, "notes": ["Our DFT code projects the states on free atoms' orbitals, made orthogonal by Löwdin's method, and our own script averages over energy, so counts and shares are approximate.", "A shell's centre is the mean energy of the middle 80% of its filled states, over all its element's atoms, and its marks are the means around their 10% and 90% points. Its count includes its share of the bonds, so a formally empty shell has one too.", "Energies are from the Fermi level, and states are counted down to −12 eV. A shell may have gaps between its marks, so its centre is a mean and needn't be a level. Weight in a distant band can pull a mark far out, and the centre too.", "Densities of states are of both spins, and are converged to about 5%, except beside narrow peaks and in dips. Those at the Fermi level are averaged over about 0.1 eV, so beside a steep edge they take in its tail.", "The rest of the states lies in shells that aren't named, such as most elements' outer s, or in no orbital, as between the atoms. Most metals' empty p shells aren't projected on, so their neighbours' counts and shares take in part of that weight.", "These states are calculated without spin–orbit coupling, which would split Pt 5d."], "structure": {"cell": {"a": 8.555, "c": 3.928}, "sites": [["Pt", "2a", 0, 0, 0], ["Pt", "8h", 0.3344, 0.3344, 0], ["Ag", "8i", 0.3322, 0, 0]], "relaxed_in": "r²SCAN", "starting_structure": "a calculated one from the Alexandria database"}, "values": {"filled_shells": {"Pt 5d": {"electrons_per_atom": 9.1, "centre_eV": -2.64, "lower_mark_eV": -5.4, "upper_mark_eV": -0.6}, "Ag 4d": {"electrons_per_atom": 9.8, "centre_eV": -4.44, "lower_mark_eV": -5.9, "upper_mark_eV": -2.3}}, "states_at_the_fermi_level_per_eV_per_atom": 0.44, "mean_states_per_eV_per_atom_in_ranges_from_the_fermi_level": {"−1.5 to 0 eV": 1.29, "−0.3 to 0 eV": 0.77, "0 to 0.3 eV": 0.43, "0 to 1.5 eV": 0.34}, "shares_at_the_fermi_level_percent": {"Pt 5d": 71, "Ag 4d": 7, "the rest": 22}, "states_at_the_fermi_level_per_eV_per_atom_of_its_element": {"Pt 5d": 0.56, "Ag 4d": 0.071}}, "ground_state": {"method": "r²SCAN", "program": "our DFT code", "energy_above_hull_meV_per_atom": 73, "magnetic_order": "none"}, "notes_on_the_results": {"notes": ["Within 1.5 eV of the Fermi level the density of states, per eV and atom and averaged over about 0.1 eV, is highest (1.77) at −0.95 eV. Within 1.5 eV of the Fermi level it is lowest (0.17) at the upper end of that range.", "The remaining notes are on the crystal's structure and ground state.", "Spin–orbit coupling takes the ground state's density of states at the Fermi level from 0.44 to 0.55 per eV per atom."]}, "run_times": {"this_property": ["Our DFT code, r²SCAN single point with density of states (9 atoms, 10×10×10 k-mesh, 18×18×18 k-mesh for the density of states): 39 s on 16 vCPUs (Intel Xeon)."]}}